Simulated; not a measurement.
{"formula": "TlAsSe2", "space_group": "P2_1/c", "property": "the gap and the moments in HISS, a hybrid with two range separations", "method": {"name": "a middle-range hybrid, starting from the crystal as relaxed in r²SCAN+rVV10", "program": "dft", "run_in": "HISS", "in_general": "HISS has exact exchange only at middle range (Lucero et al., 2012). Spin–orbit coupling and zero-point motion are left out. Allowing for those, in our tests it usually beat HSE06 in main-group semiconductors above 1.5 eV (tetrahedral ones mostly within 0.3), copper and silver halides, and wide-gap ionic crystals, though there it stays too narrow. Narrower gaps were too wide, and transition-metal oxides' by up to 3 eV. The DFT code gives the levels and the moments, and our own scripts find the band edges among them.", "caveats": ["Spin–orbit coupling, which is left out, may narrow this gap. In our tests on 202 insulators with thallium, pooled over methods from PBE and r²SCAN to hybrids and G₀W₀, it took 0.15 eV off the gap in the median, and up to 1.0.", "The authors of HISS fitted its three parameters partly to the band gaps of a small set of solids, and this crystal may have been among them."]}, "notes": ["The DFT code calculated the crystal as relaxed in r²SCAN+rVV10, with no atom moved, in HISS, which has exact exchange only at middle range, on PBE: at most 36%, where two electrons are 0.8 Å apart, and none where they meet or are far apart."], "values": {"band_gap_by_HISS_in_eV": 1.62, "excess_of_the_least_direct_gap_over_the_band_gap_by_HISS_in_eV": 0}, "structure": {"cell": {"a": 6.258, "b": 23.682, "c": 12.416, "beta": 107.32}, "sites": [["Tl", "4e", 0.0546, 0.1796, 0.2783], ["Tl", "4e", 0.1395, 0.5655, 0.6044], ["Tl", "4e", 0.1523, 0.0771, 0.6179], ["Tl", "4e", 0.3253, 0.172, 0.9959], ["As", "4e", 0.2198, 0.708, 0.0045], ["As", "4e", 0.3701, 0.6871, 0.7456], ["As", "4e", 0.4038, 0.5538, 0.3561], ["As", "4e", 0.4217, 0.0559, 0.3955], ["Se", "4e", -0.0013, 0.6866, 0.7598], ["Se", "4e", 0.1511, 0.6946, 0.478], ["Se", "4e", 0.2209, 0.0631, 0.1636], ["Se", "4e", 0.2255, 0.5638, 0.1488], ["Se", "4e", 0.3423, 0.044, 0.8705], ["Se", "4e", 0.3464, 0.5432, 0.8877], ["Se", "4e", 0.4344, 0.1929, 0.5485], ["Se", "4e", 0.4402, 0.7145, 0.2153]], "relaxed_in": "r²SCAN+rVV10", "starting_structure": "a measured one from the Crystallography Open Database"}, "notes_on_the_results": {"notes": ["Band gap (HISS): 1.62 eV, direct, at a point near k = (0.5, 0.18, 0). Spin–orbit coupling, which is left out, may narrow this gap. In our tests on 202 insulators with thallium, pooled over methods from PBE and r²SCAN to hybrids and G₀W₀, it took 0.15 eV off the gap in the median, and up to 1.0. r²SCAN+rVV10's own gap is 1.16 eV, and direct. Here k is in the reciprocal axes of the conventional cell."]}, "run_times": {"this_calculation": ["HISS single point with band energies (64 atoms, 6 k-points, bands at 2 k-points): 3.2 h on 32 vCPUs (Intel Xeon)."]}}